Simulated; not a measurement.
{"series": "A free film of a compound in the phase tetragonal (P4₂/nmc) with (110) faces, 6 layers of cations thick, at -1.5% biaxial strain, bare", "what_changes": "the compound", "about": "These values are gathered from the members' own records, and the series may have further members that aren't given here. A pair of members is compared in the methods that have both. The methods disagree on it if two put it in opposite orders, each by more than any stated margin, and it's otherwise too close to tell if one is within that margin. Signs are counted likewise. A percentage is null where the mean size is within the margin. Agreement between methods doesn't show that they're right.", "quantities": [{"quantity": "the mean surface energy of its two faces, in J/m²", "methods_and_checks": ["Single points, in VASP unless another code is named, on r²SCAN+rVV10 structures that the learned potential PET-MAD searched, at 0 K with static nuclei. One-shot HSE06 is HSE06's energy and levels on r²SCAN+rVV10's orbitals, without self-consistency. r²SCAN+rVV10's bare surface energies, as means over Wulff shapes, against 17 measured on oxides, nearly all by calorimetry on powders: 28% off on average (our mark is 25%), and 7 are too large in size; the changes between them are 79% off (mark 50%), and 37 of 49 go the right way. This missed our marks. The measurements disagree too: monoclinic ZrO2 has 3.45 J/m² by its heat of solution (Radha et al., 2009), and 1.93 by that of adsorbing water (Drazin and Castro, 2015). r²SCAN+rVV10's shifts of the outer atoms, against 18 from diffraction on TiO2, Al2O3, MgO and ZnO: 64% off on average (our mark is 40%), and 12 are too large in size; 16 of 18 have the right sign. This missed our marks. A search with twice the effort, from another seed, found a lower form, by over 0.02 J/m², in 0 of 40 bare films that keep their phase. The largest gain was 0.00 J/m², or 0% of their mean surface energy. The records give the forms so found, but a film with no such start may have missed as much."], "members": [{"member": "HfO2", "note": "A film that we count as having left this phase is 0.63 J/m² lower in r²SCAN+rVV10. Any faces with which it leaves its phase are passed over, so its faces needn't be those that it has at other thicknesses.", "r²SCAN+rVV10": 2.182, "r²SCAN": 1.884, "PBEsol": 1.819, "LDA": 2.167, "one-shot HSE06": 1.748, "HSE06": 1.744}, {"member": "ZrO2", "note": "A film that we count as having left this phase is 0.46 J/m² lower in r²SCAN+rVV10. Any faces with which it leaves its phase are passed over, so its faces needn't be those that it has at other thicknesses.", "r²SCAN+rVV10": 2.041, "r²SCAN": 1.768, "PBEsol": 1.733, "LDA": 2.078, "one-shot HSE06": 1.681, "HSE06": 1.681}, {"member": "Hf0.5Zr0.5O2", "note": "A film that we count as having left this phase is 0.56 J/m² lower in r²SCAN+rVV10. Any faces with which it leaves its phase are passed over, so its faces needn't be those that it has at other thicknesses.", "r²SCAN+rVV10": 2.095, "r²SCAN": 1.81, "PBEsol": 1.767, "LDA": 2.112, "one-shot HSE06": 1.704, "HSE06": 1.702}], "agreement": {"margin": 0.02, "all methods": {"on_each_member's_sign": {"agree": 3, "disagree": 0}, "on_each_pair's_order": {"agree": 3, "disagree": 0}}, "r²SCAN against r²SCAN+rVV10": {"on_each_member's_sign": {"agree": 3, "disagree": 0}, "on_each_pair's_order": {"agree": 3, "disagree": 0}, "mean_difference": -0.285, "mean_absolute_difference_as_percent_of_the_mean_size": 13.5, "mean_absolute_difference_in_changes_between_members_as_percent_of_their_mean_size": 17.7}, "PBEsol against r²SCAN+rVV10": {"on_each_member's_sign": {"agree": 3, "disagree": 0}, "on_each_pair's_order": {"agree": 3, "disagree": 0}, "mean_difference": -0.333, "mean_absolute_difference_as_percent_of_the_mean_size": 15.8, "mean_absolute_difference_in_changes_between_members_as_percent_of_their_mean_size": 39.0}, "LDA against r²SCAN+rVV10": {"on_each_member's_sign": {"agree": 3, "disagree": 0}, "on_each_pair's_order": {"agree": 3, "disagree": 0}, "mean_difference": 0.013, "mean_absolute_difference_as_percent_of_the_mean_size": 1.1, "mean_absolute_difference_in_changes_between_members_as_percent_of_their_mean_size": 36.9}, "one-shot HSE06 against r²SCAN+rVV10": {"on_each_member's_sign": {"agree": 3, "disagree": 0}, "on_each_pair's_order": {"agree": 3, "disagree": 0}, "mean_difference": -0.395, "mean_absolute_difference_as_percent_of_the_mean_size": 18.8, "mean_absolute_difference_in_changes_between_members_as_percent_of_their_mean_size": 52.5}, "HSE06 against r²SCAN+rVV10": {"on_each_member's_sign": {"agree": 3, "disagree": 0}, "on_each_pair's_order": {"agree": 3, "disagree": 0}, "mean_difference": -0.397, "mean_absolute_difference_as_percent_of_the_mean_size": 18.9, "mean_absolute_difference_in_changes_between_members_as_percent_of_their_mean_size": 55.3}}}, {"quantity": "the film's energy over the compound's usual crystal, in meV per cation", "methods_and_checks": ["Single points, in VASP unless another code is named, on r²SCAN+rVV10 structures that the learned potential PET-MAD searched, at 0 K with static nuclei. One-shot HSE06 is HSE06's energy and levels on r²SCAN+rVV10's orbitals, without self-consistency. r²SCAN+rVV10's bare surface energies, as means over Wulff shapes, against 17 measured on oxides, nearly all by calorimetry on powders: 28% off on average (our mark is 25%), and 7 are too large in size; the changes between them are 79% off (mark 50%), and 37 of 49 go the right way. This missed our marks. The measurements disagree too: monoclinic ZrO2 has 3.45 J/m² by its heat of solution (Radha et al., 2009), and 1.93 by that of adsorbing water (Drazin and Castro, 2015). r²SCAN+rVV10's shifts of the outer atoms, against 18 from diffraction on TiO2, Al2O3, MgO and ZnO: 64% off on average (our mark is 40%), and 12 are too large in size; 16 of 18 have the right sign. This missed our marks. A search with twice the effort, from another seed, found a lower form, by over 0.02 J/m², in 0 of 40 bare films that keep their phase. The largest gain was 0.00 J/m², or 0% of their mean surface energy. The records give the forms so found, but a film with no such start may have missed as much."], "members": [{"member": "HfO2", "note": "A film that we count as having left this phase is 0.63 J/m² lower in r²SCAN+rVV10. Any faces with which it leaves its phase are passed over, so its faces needn't be those that it has at other thicknesses.", "r²SCAN+rVV10": 723.2, "r²SCAN": 673.5, "PBEsol": 633.0, "LDA": 677.5, "one-shot HSE06": 639.8, "HSE06": 637.7}, {"member": "ZrO2", "note": "A film that we count as having left this phase is 0.46 J/m² lower in r²SCAN+rVV10. Any faces with which it leaves its phase are passed over, so its faces needn't be those that it has at other thicknesses.", "r²SCAN+rVV10": 627.2, "r²SCAN": 581.1, "PBEsol": 552.1, "LDA": 594.9, "one-shot HSE06": 561.8, "HSE06": 560.3}, {"member": "Hf0.5Zr0.5O2", "note": "A film that we count as having left this phase is 0.56 J/m² lower in r²SCAN+rVV10. Any faces with which it leaves its phase are passed over, so its faces needn't be those that it has at other thicknesses.", "r²SCAN+rVV10": 671.7, "r²SCAN": 623.9, "PBEsol": 590.0, "LDA": 633.5, "one-shot HSE06": 597.8, "HSE06": 596.1}], "agreement": {"margin": 3.0, "all methods": {"on_each_member's_sign": {"agree": 3, "disagree": 0}, "on_each_pair's_order": {"agree": 3, "disagree": 0}}, "r²SCAN against r²SCAN+rVV10": {"on_each_member's_sign": {"agree": 3, "disagree": 0}, "on_each_pair's_order": {"agree": 3, "disagree": 0}, "mean_difference": -47.9, "mean_absolute_difference_as_percent_of_the_mean_size": 7.1, "mean_absolute_difference_in_changes_between_members_as_percent_of_their_mean_size": 3.8}, "PBEsol against r²SCAN+rVV10": {"on_each_member's_sign": {"agree": 3, "disagree": 0}, "on_each_pair's_order": {"agree": 3, "disagree": 0}, "mean_difference": -82.3, "mean_absolute_difference_as_percent_of_the_mean_size": 12.2, "mean_absolute_difference_in_changes_between_members_as_percent_of_their_mean_size": 15.7}, "LDA against r²SCAN+rVV10": {"on_each_member's_sign": {"agree": 3, "disagree": 0}, "on_each_pair's_order": {"agree": 3, "disagree": 0}, "mean_difference": -38.7, "mean_absolute_difference_as_percent_of_the_mean_size": 5.7, "mean_absolute_difference_in_changes_between_members_as_percent_of_their_mean_size": 14.0}, "one-shot HSE06 against r²SCAN+rVV10": {"on_each_member's_sign": {"agree": 3, "disagree": 0}, "on_each_pair's_order": {"agree": 3, "disagree": 0}, "mean_difference": -74.2, "mean_absolute_difference_as_percent_of_the_mean_size": 11.0, "mean_absolute_difference_in_changes_between_members_as_percent_of_their_mean_size": 18.8}, "HSE06 against r²SCAN+rVV10": {"on_each_member's_sign": {"agree": 3, "disagree": 0}, "on_each_pair's_order": {"agree": 3, "disagree": 0}, "mean_difference": -76.0, "mean_absolute_difference_as_percent_of_the_mean_size": 11.3, "mean_absolute_difference_in_changes_between_members_as_percent_of_their_mean_size": 19.4}}}, {"quantity": "the film's gap, in eV", "methods_and_checks": ["Single points, in VASP unless another code is named, on r²SCAN+rVV10 structures that the learned potential PET-MAD searched, at 0 K with static nuclei. One-shot HSE06 is HSE06's energy and levels on r²SCAN+rVV10's orbitals, without self-consistency. The crystals' ionisation energies in HSE06, one-shot or self-consistent, against 9 from photoemission on oxides and GaN: 7% off on average (our mark is 10%), and 3 are too large in size; the changes between them are 71% off (mark 50%), and 24 of 27 go the right way. This missed our marks. A search with twice the effort, from another seed, found a lower form, by over 0.02 J/m², in 0 of 40 bare films that keep their phase. The largest gain was 0.00 J/m², or 0% of their mean surface energy. The records give the forms so found, but a film with no such start may have missed as much. One-shot gaps are wider than self-consistent ones by 10% in TiO2, 32% in CeO2, and within 5% of them in our other compounds that had both."], "members": [{"member": "HfO2", "note": "A film that we count as having left this phase is 0.63 J/m² lower in r²SCAN+rVV10. Any faces with which it leaves its phase are passed over, so its faces needn't be those that it has at other thicknesses.", "r²SCAN+rVV10": 4.07, "one-shot HSE06": 5.34, "HSE06": 5.22}, {"member": "ZrO2", "note": "A film that we count as having left this phase is 0.46 J/m² lower in r²SCAN+rVV10. Any faces with which it leaves its phase are passed over, so its faces needn't be those that it has at other thicknesses.", "r²SCAN+rVV10": 3.78, "one-shot HSE06": 5.0, "HSE06": 4.88}, {"member": "Hf0.5Zr0.5O2", "note": "A film that we count as having left this phase is 0.56 J/m² lower in r²SCAN+rVV10. Any faces with which it leaves its phase are passed over, so its faces needn't be those that it has at other thicknesses.", "r²SCAN+rVV10": 3.94, "one-shot HSE06": 5.18, "HSE06": 5.07}], "agreement": {"margin": 0.05, "all methods": {"on_each_member's_sign": {"agree": 3, "disagree": 0}, "on_each_pair's_order": {"agree": 3, "disagree": 0}}, "one-shot HSE06 against r²SCAN+rVV10": {"on_each_member's_sign": {"agree": 3, "disagree": 0}, "on_each_pair's_order": {"agree": 3, "disagree": 0}, "mean_difference": 1.24, "mean_absolute_difference_as_percent_of_the_mean_size": 31.6, "mean_absolute_difference_in_changes_between_members_as_percent_of_their_mean_size": 17.2}, "HSE06 against r²SCAN+rVV10": {"on_each_member's_sign": {"agree": 3, "disagree": 0}, "on_each_pair's_order": {"agree": 3, "disagree": 0}, "mean_difference": 1.13, "mean_absolute_difference_as_percent_of_the_mean_size": 28.7, "mean_absolute_difference_in_changes_between_members_as_percent_of_their_mean_size": 17.2}}}, {"quantity": "the crystal's ionisation energy through the film's faces, as their mean, in eV", "methods_and_checks": ["Single points, in VASP unless another code is named, on r²SCAN+rVV10 structures that the learned potential PET-MAD searched, at 0 K with static nuclei. One-shot HSE06 is HSE06's energy and levels on r²SCAN+rVV10's orbitals, without self-consistency. The crystals' ionisation energies in HSE06, one-shot or self-consistent, against 9 from photoemission on oxides and GaN: 7% off on average (our mark is 10%), and 3 are too large in size; the changes between them are 71% off (mark 50%), and 24 of 27 go the right way. This missed our marks. A search with twice the effort, from another seed, found a lower form, by over 0.02 J/m², in 0 of 40 bare films that keep their phase. The largest gain was 0.00 J/m², or 0% of their mean surface energy. The records give the forms so found, but a film with no such start may have missed as much. One-shot gaps are wider than self-consistent ones by 10% in TiO2, 32% in CeO2, and within 5% of them in our other compounds that had both."], "members": [{"member": "HfO2", "note": "A film that we count as having left this phase is 0.63 J/m² lower in r²SCAN+rVV10. Any faces with which it leaves its phase are passed over, so its faces needn't be those that it has at other thicknesses.", "r²SCAN+rVV10": 8.38, "one-shot HSE06": 9.09, "HSE06": 9.13}, {"member": "ZrO2", "note": "A film that we count as having left this phase is 0.46 J/m² lower in r²SCAN+rVV10. Any faces with which it leaves its phase are passed over, so its faces needn't be those that it has at other thicknesses.", "r²SCAN+rVV10": 8.18, "one-shot HSE06": 8.92, "HSE06": 8.96}, {"member": "Hf0.5Zr0.5O2", "note": "A film that we count as having left this phase is 0.56 J/m² lower in r²SCAN+rVV10. Any faces with which it leaves its phase are passed over, so its faces needn't be those that it has at other thicknesses.", "r²SCAN+rVV10": 8.23, "one-shot HSE06": 8.94, "HSE06": 8.97}], "agreement": {"margin": 0.05, "all methods": {"on_each_member's_sign": {"agree": 3, "disagree": 0}, "on_each_pair's_order": {"agree": 2, "disagree": 0, "too_close_to_tell": 1}}, "one-shot HSE06 against r²SCAN+rVV10": {"on_each_member's_sign": {"agree": 3, "disagree": 0}, "on_each_pair's_order": {"agree": 2, "disagree": 0, "too_close_to_tell": 1}, "mean_difference": 0.72, "mean_absolute_difference_as_percent_of_the_mean_size": 8.7, "mean_absolute_difference_in_changes_between_members_as_percent_of_their_mean_size": 15.0}, "HSE06 against r²SCAN+rVV10": {"on_each_member's_sign": {"agree": 3, "disagree": 0}, "on_each_pair's_order": {"agree": 2, "disagree": 0, "too_close_to_tell": 1}, "mean_difference": 0.757, "mean_absolute_difference_as_percent_of_the_mean_size": 9.2, "mean_absolute_difference_in_changes_between_members_as_percent_of_their_mean_size": 20.0}}}, {"quantity": "the mean surface stress, in N/m", "methods_and_checks": ["Single points, in VASP unless another code is named, on r²SCAN+rVV10 structures that the learned potential PET-MAD searched, at 0 K with static nuclei. One-shot HSE06 is HSE06's energy and levels on r²SCAN+rVV10's orbitals, without self-consistency. It hasn't been checked against measurements. A search with twice the effort, from another seed, found a lower form, by over 0.02 J/m², in 0 of 40 bare films that keep their phase. The largest gain was 0.00 J/m², or 0% of their mean surface energy. The records give the forms so found, but a film with no such start may have missed as much."], "members": [{"member": "HfO2", "note": "A film that we count as having left this phase is 0.63 J/m² lower in r²SCAN+rVV10. Any faces with which it leaves its phase are passed over, so its faces needn't be those that it has at other thicknesses.", "r²SCAN+rVV10": 5.85}, {"member": "ZrO2", "note": "A film that we count as having left this phase is 0.46 J/m² lower in r²SCAN+rVV10. Any faces with which it leaves its phase are passed over, so its faces needn't be those that it has at other thicknesses.", "r²SCAN+rVV10": 5.36}, {"member": "Hf0.5Zr0.5O2", "note": "A film that we count as having left this phase is 0.56 J/m² lower in r²SCAN+rVV10. Any faces with which it leaves its phase are passed over, so its faces needn't be those that it has at other thicknesses.", "r²SCAN+rVV10": 5.49}]}]}